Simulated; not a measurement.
{"formula": "C12H10Cl3NO3S", "space_group": "P2_1/m", "property": "spin–orbit splittings at the band edges", "method": {"name": "r²SCAN with spin–orbit coupling", "program": "dft", "known_error": "In our tests on 11 semiconductors with no atom heavier than tellurium, r²SCAN's split-off energies were typically 5% under the measured ones (in Carrier and Wei, arXiv:cond-mat/0403409), while its gaps are usually too narrow, and its spin splittings have had only one test against measurement (Sakano et al., arXiv:1205.3005)."}, "notes": ["The bands, and so the gap, were made self-consistent with spin–orbit coupling, with no atom moved.", "The crystal has an inversion, which with time reversal keeps every level twofold, so no band's spins are split.", "Coordinates of k are in the reciprocal axes of the conventional cell.", "The remaining notes are on the crystal's structure and ground state.", "In a crystal of molecules, the gap in r²SCAN+rVV10 was typically 35 to 45% narrower than by G₀W₀ in our tests."], "structure": {"cell": {"a": 9.762, "b": 6.541, "c": 10.756, "beta": 95.49}, "sites": [["C", "2e", -0.0054, 0.25, 0.03], ["C", "2e", 0.0564, 0.25, 0.9189], ["C", "2e", 0.2897, 0.25, 0.3848], ["C", "2e", 0.3476, 0.25, 0.2715], ["C", "2e", 0.3699, 0.25, 0.4983], ["C", "2e", 0.4897, 0.25, 0.2723], ["C", "2e", 0.5121, 0.25, 0.4981], ["C", "2e", 0.5712, 0.25, 0.3858], ["C", "2e", 0.7727, 0.25, 0.9151], ["C", "2e", 0.8322, 0.25, 0.8031], ["C", "2e", 0.8525, 0.25, 0.0291], ["C", "2e", 0.9747, 0.25, 0.8054], ["H", "2e", 0.0577, 0.25, 0.1184], ["H", "2e", 0.2833, 0.25, 0.1838], ["H", "2e", 0.3233, 0.25, 0.5855], ["H", "2e", 0.5363, 0.25, 0.1848], ["H", "2e", 0.5764, 0.25, 0.5859], ["H", "2e", 0.7702, 0.25, 0.7142], ["H", "2e", 0.8056, 0.25, 0.1162], ["H", "2e", 0.9605, 0.25, 0.6138], ["H", "4f", 0.0992, 0.1215, 0.6805], ["O", "2e", 0.8094, 0.25, 0.5138], ["O", "4f", 0.2155, 0.5656, 0.6851], ["N", "2e", 0.0364, 0.25, 0.6881], ["S", "2e", 0.752, 0.25, 0.3834], ["Cl", "2e", 0.1112, 0.25, 0.3832], ["Cl", "2e", 0.2335, 0.25, 0.9223], ["Cl", "2e", 0.5948, 0.25, 0.9115]], "relaxed_in": "r²SCAN+rVV10", "starting_structure": "a measured one from the Crystallography Open Database"}, "values": {"r²SCAN_gap_without_the_coupling_eV": 4.04, "r²SCAN_gap_with_the_coupling_eV": 4.04, "valence_top_at": "zone-boundary point k = (0, 0, 0.5)", "conduction_bottom_at": "near k = (0, 0, 0.25)", "valence_spin_splitting_meV": 0, "valence_spin_splitting_coefficient_α_eV_Å": 0, "conduction_spin_splitting_meV": 0, "conduction_spin_splitting_coefficient_α_eV_Å": 0}, "ground_state": {"method": "r²SCAN+rVV10", "program": "dft", "energy_above_hull_meV_per_atom": 254, "magnetic_order": "none"}, "notes_on_the_results": {"notes": ["Without the coupling, neither edge is a threefold level that lies clear of the other bands, so no split-off energy is given.", "The remaining notes are on the crystal's structure and ground state.", "Its volume ends 5% smaller than in the measured structure from which it began. The calculation leaves out thermal and zero-point expansion."]}, "run_times": {"this_property": ["r²SCAN single point, 2 runs (60 atoms): 9 s (18 k-points) and 20 s (60 k-points) on 16 vCPUs.", "r²SCAN single point with band energies, 2 runs (60 atoms, 18 k-points): 11 s (bands at 13 k-points) and 39 s (bands at 45 k-points) on 16 vCPUs.", "r²SCAN+SOC single point with band energies (60 atoms, 18 k-points, with a search for the band edges over many further k-points): 26 s on 16 vCPUs (AMD EPYC).", "Together these used 28 vCPU-minutes."]}}